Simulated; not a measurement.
{"formula": "Y2Zn3", "space_group": "Immm", "property": "relaxed structure and formation energy", "method": {"name": "r²SCAN", "program": "dft", "known_error": "On alloys and other crystals with few anions or none in our tests, it missed measured formation enthalpies by 0.05 eV per atom and volumes by 1.5% on average. Its competing phases and elements may have used any of our builds. Put on one zero, their energies agreed within 0.13 meV per atom in nine of ten, but about one magnetic run in fifty ended in another state."}, "notes": ["A learned potential took the relaxation's first steps, and DFT finished it. No distortion of lower symmetry was looked for, except any that an order of spins or orbitals brings, so the crystal may be unstable against one.", "The hull is built from a list of measured and predicted phases of these elements, in the same method. Most of those were relaxed by a learned potential and then loosely by DFT, which in a few left the potential's cell as it was.", "In our tests the cohesive energies of 22 transition metals missed by 0.4 eV per atom on average, and a compound carries its elements' errors in proportion.", "The states at the Fermi level are averaged over about 0.1 eV.", "A label such as Zn1 counts that element's sites, in the structure's order.", "The formation energy is relative to hcp Y (ferromagnetic in r²SCAN, unlike the real metal; the moments lower that metal by about 40 meV per Y atom) and hcp Zn."], "values": {"formation_energy_eV_per_atom": -0.35, "energy_above_hull_meV_per_atom": 75, "cohesive_energy_eV_per_atom": 2.88, "band_gap_eV": 0.0, "states_at_fermi_level_per_eV_per_atom": 0.78, "unenhanced_sommerfeld_coefficient_mJ_per_K2_per_mol_of_atoms": 1.84, "density_g_per_cm3": 5.9, "volume_Å3_per_atom": 21.05, "magnetic_order": "none", "dimensions_of_bonding": 3, "is_polar": false, "nearest_neighbours_Å": {"Zn–Zn": 2.56, "Y–Zn": 3.07}, "neighbours": {"Y": "10 Zn at 3.07 to 3.44 Å and 5 Y (4 at 3.57 and 1 at 3.68 Å)", "Zn1": "4 Zn at 2.56 Å and 8 Y (4 at 3.29 and 4 at 3.44 Å) [icosahedron]", "Zn2": "4 Zn (2 at 2.56, 1 at 2.59 and 1 at 2.87 Å) and 6 Y (2 at 3.07 and 4 at 3.09 Å)"}, "lowest_mixture_of_other_formulas": [{"formula": "YZn2", "space_group": "Imma", "share_of_atoms": 0.6, "formation_energy_eV_per_atom": -0.453, "structure_is_by_analogy": true}, {"formula": "YZn", "space_group": "Pm-3m", "share_of_atoms": 0.4, "formation_energy_eV_per_atom": -0.385, "structure_is_from": "the Materials Project"}], "energy_above_that_mixture_meV_per_atom": 75}, "structure": {"cell": {"a": 4.234, "b": 5.465, "c": 9.098}, "sites": [["Y", "4i", 0, 0, 0.298], ["Zn", "2b", 0, 0.5, 0.5], ["Zn", "4g", 0, 0.2628, 0]], "relaxed_in": "r²SCAN", "before_relaxation": {"source": "a calculated one from the Alexandria database", "space_group": "Immm", "cell": {"a": 4.171, "b": 5.724, "c": 9.037}, "sites": [["Y", "4i", 0, 0, 0.2947], ["Zn", "2b", 0, 0.5, 0.5], ["Zn", "4g", 0, 0.2687, 0]]}}, "notes_on_the_results": {"notes": ["Another structure of this formula, one from Alexandria in space group Cmcm, lies 49 meV per atom below the crystal. That structure has a formation energy of −0.400 eV per atom and 21.4 Å³ per atom, and is listed with 10 atoms in its primitive cell. On its own mesh of k-points, that structure's gap is zero in r²SCAN.", "No lower state came from starting with parallel or opposed spins. The first, coarse run had moments, which died in the relaxation."]}, "run_times": {"relaxation_and_ground_state": ["The learned potential PET-MAD, first guess at the structure, which DFT may not use (5 atoms): 9 s on 4 vCPUs (AMD EPYC).", "r²SCAN single point, 11 runs: from 6 s (5 atoms, 300 k-points, light settings) to 31 s (5 atoms, 300 k-points, spin-polarised, light settings) on 4 vCPUs (Intel Xeon), summing to 3.1 min.", "r²SCAN single point, 2 runs (10 atoms, spin-polarised, light settings): 12 s (240 k-points) and 14 s (216 k-points) on 16 vCPUs (Intel Xeon).", "r²SCAN relaxation, 2 runs (5 atoms, 432 k-points, spin-polarised, 6 steps): 11 to 16 s each on 16 vCPUs (Intel Xeon).", "r²SCAN single point with band energies (5 atoms, 480 k-points, bands at 313 k-points): 36 s on 4 vCPUs (Intel Xeon).", "Together these used 30 vCPU-minutes."]}}